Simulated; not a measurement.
{"defect": "interstitial O", "place": "4.6 Å into the amorphous Al₂O₃ from interface 2, the C face, (000-1), of 4H-SiC under Al₂O₃", "stack": "Al₂O₃ on 4H-SiC(0001)", "series": ["interstitial O in a stack of Al₂O₃ on 4H-SiC(0001), by its depth at interface 2, the C face, (000-1), of 4H-SiC under Al₂O₃"], "model": "The clean cell has 285 atoms and is 11.1 × 11.1 Å in the plane. It repeats 12 Å of 4H-SiC and 12 Å of amorphous Al₂O₃, with no vacuum. The cell is a periodic stack of 12 Å of 4H-SiC(0001), at its own r²SCAN lattice in the plane, and 12 Å of amorphous Al₂O₃, of about 3.1 g/cm³. The channel's two faces have 13 Si–O, 7 C–Al, 6 C–O, 2 C–H and 2 Si–H bonds. The film has just enough oxygen to close every shell. The learned potentials NEP89 and PET-MAD melted the film and cooled it over about 90 ps, with restraints that kept the faces' chosen bonds, the layers and a small dipole, and kept it from crystallising. It was chosen from several such quenches for a clean gap and a weak field in the channel, in r²SCAN. r²SCAN made and undid 12 defects in it, to let it settle, and relaxed its atoms and its period. A real interface has many local structures, and this is only one model. The disorder of so small a cell leaves a built-in field of about 0.9 V/nm in the film, in HSE06, which shifts its levels with depth.", "method": "Plane-wave PAW DFT in our DFT code, with waves that fade out about a cutoff of 510 eV and end at 561, the one k-point (¼, ¼, ¼) and 0.01 eV of Gaussian smearing. The meta-GGA r²SCAN and the screened hybrid HSE06 each relaxed all the atoms, at a fixed lattice. The learned potential PET-MAD, which knows no charge, relaxed 170 starts near this site and proposed 32 forms. Rough neutral single points, and then the relaxed states' orbitals, suggested which charges could be stable with the Fermi level between about -1.6 and 3.4 eV on HSE06's scale below. No charge past ±4 was tried, nor past ±2 in a cell that differs from the clean one only by an O atom or an added H. r²SCAN relaxed the likeliest forms, and some that were built by rule, with the charge −1 or −2. In each charge that it held, it also relaxed any new form among the lowest two that another learned potential found from those forms and 32 or more distortions. That search had two rounds, whose starts and forms are counted together, repeats included. The second had more and other distortions, and handed up to twice as many forms to r²SCAN. HSE06 relaxed the lowest of them and further starts, with the charge −1 or −2. Each charge's lowest state was then solved again, in every functional, with a free spin and a search for lower electronic states. A charge counts only if it stays at the defect. Its periodic images are removed by this study's own solution of Komsa and Pasquarello's model, with a Gaussian charge and a fitted dipole between layers of calculated permittivity, lined up at the far atoms. As a check, HSE06 relaxed each state again in a cell of twice the area, without that search. A layer's band edges are calculated apart, in the same functional on a k-mesh, and lined up by the potential at its inner atoms. They are the bulk material's, and lack a thin layer's confinement, though a monolayer's are those of the lone sheet. A crystal's have r²SCAN's shift from spin–orbit coupling, which nothing else has, and a glass's lie in the tails of its bands. No energy has vibrations or temperature.", "known_errors": "Against 10 measured levels of dangling bonds at Si and SiC under SiO₂, HSE06 was 0.58 eV off on average (28% of the gap). That failed our check, as it did no better between like cases than predicting no change. On Si its +1/0 levels were on average 0.31 eV too low (28%), and its 0/−1 levels 0.13 eV too high (12%). On SiC those of a C adatom over a second-layer C, which may not be the measured centre, were 2.01 eV too high (62%). On the hollow site, which was tried afterwards, its +1/0 level was 0.43 eV too low (13%), and its 0/−1 level 0.92 eV too high (28%). Against 46 measured levels of main-group defects in bulk crystals, placed in the middle of such stacks' channels, HSE06 gave a value for 43, and was 0.13 eV off on average (7% of the gap). That missed our marks, but beat predicting no change between like cases. Against 24 measured levels of transition metals placed likewise, HSE06 was 0.18 eV off on average (13% of the gap). That passed our check. Against 9 measured levels in insulators, which are less surely assigned, HSE06 gave a value for 7, and was 0.54 eV off on average (8% of the insulator's calculated gap), mostly too low. That missed our marks, but beat predicting no change between like cases. Against 36 measured valence offsets at insulators, HSE06 was 0.73 eV off on average (36% of their size), mostly too low. That missed our marks, but beat predicting no change between like cases. HSE06's isotropic hyperfine couplings were a median of 22% from 9 measured ones. That missed our marks, but beat predicting no change between like cases. This stack's HSE06 barrier for holes from 4H-SiC into amorphous Al₂O₃, at its (0001) face, is 0.25 eV (14%) under one laboratory's measurement. This stack's HSE06 barrier for electrons from 4H-SiC into amorphous Al₂O₃, at its (0001) face, is 0.89 eV (57%) under one laboratory's measurement. A 4×4 k-mesh moved r²SCAN's formation energies of seven defects by up to 0.03 eV (about 1%) in a stack on Si that is 12 Å wide, and a Si vacancy's by 0.18 eV (about 5%) in one of 11 Å. The search for forms had one round unless the method says two, and it can miss a lower one, above all in a glass. After one round, a harder search put some charge over 0.1 eV lower in r²SCAN in 18 of 70 random defects, by 0.55 eV on average (19% of those formation energies) and up to 1.3. After two, a third round did so in 8 of 50 others, by 0.47 eV on average (23% of those formation energies) and up to 1.0. A state with fewer than two unpaired electrons had our DFT code's light search for lower electronic states, and its standard one lowered none of 180 such states. In 139 defects, VASP's r²SCAN levels on the same structures differed by 0.02 eV on average (0.8% of the first layer's HSE06 gap).", "notes": ["None of the other charges that were tried gave HSE06 a deep level in that range. This cell can't show a shallow level.", "The defect may have further levels in its own layer's wider gap, since a charge whose orbital lies in the bands of 4H-SiC can't be kept on it here."], "conventions": "Edges, levels and orbitals count from each functional's own valence edge of 4H-SiC, where that layer comes nearest to the defect. A formation energy has the Fermi level there, and exchanges atoms with O₂ molecules. Atoms keep their numbers in the clean stack. The near atoms' places count from the defect's centre, with z across the layers. Each is at its periodic image nearest that, so a bond may cross the cell's edge. An IAO charge is an atom's charge in our DFT code's intrinsic atomic orbitals.", "band_edges_eV": {"HSE06": {"4H-SiC": {"valence": 0.0, "conduction": 3.13}, "amorphous Al₂O₃": {"valence": -2.02, "conduction": 3.41}}, "HISS": {"4H-SiC": {"valence": 0.0, "conduction": 3.67}, "amorphous Al₂O₃": {"valence": -2.35, "conduction": 4.16}}, "TASK": {"4H-SiC": {"valence": 0.0, "conduction": 2.96}, "amorphous Al₂O₃": {"valence": -1.82, "conduction": 4.3}}, "r²SCAN": {"4H-SiC": {"valence": 0.0, "conduction": 2.6}, "amorphous Al₂O₃": {"valence": -1.6, "conduction": 2.77}}, "G₀W₀ from HSE06, in the bulk crystal, on HSE06's scale, with no like correction to the defect's levels": {"known_error": "G₀W₀'s edges aren't shown to be better than the hybrids'. It has no vertex terms or vibrations, its gap of Si is 1.41 eV, or 26% over the 1.12 measured at room temperature, and a start from r²SCAN made seven crystals' gaps 6 to 15% narrower.", "4H-SiC": {"valence": -0.68, "conduction": 3.01}}}, "lowest held charges as the Fermi level rises through the gap of 4H-SiC": {"HSE06": ["−2"], "HISS": ["−2"], "TASK": ["−2"], "r²SCAN": ["−2"]}, "charge_states": [{"charge": "−2", "formation_energy_eV": {"HSE06": 0.18, "HISS": 0.61, "r²SCAN": -0.89}, "in_HSE06": {"net_spin_moment_mu_B": 0, "atoms": [{"atom": "O286", "bonds_angstrom": {"Al183": 1.796, "Al270": 1.821, "Al254": 1.867}, "bond_angles_degrees": [99.3, 99.7, 157.5], "iao_charge": -0.92}, {"atom": "O159", "bonds_angstrom": {"Si144": 1.627, "Al197": 1.813}, "bond_angles_degrees": [125.3], "iao_charge": -0.89, "iao_charge_in_the_clean_stack": -0.86}, {"atom": "Al221", "bonds_angstrom": {"O154": 1.833, "O223": 1.852, "O238": 1.971, "O199": 1.982, "O155": 1.992}, "iao_charge": 1.29, "iao_charge_in_the_clean_stack": 1.28}, {"atom": "O178", "bonds_angstrom": {"Al207": 1.739, "Al249": 1.815, "Al251": 1.85}, "bond_angles_degrees": [96.4, 115.8, 147.8], "iao_charge": -0.91, "iao_charge_in_the_clean_stack": -0.9}, {"atom": "Al183", "bonds_angstrom": {"O286": 1.796, "O282": 1.861, "O252": 1.863, "O212": 1.884, "O276": 1.892}, "iao_charge": 1.31, "iao_charge_in_the_clean_stack": 1.34}], "new_bonds_angstrom": {"O170–Al244": 2.11, "Al176–O282": 2.02, "O178–Al251": 1.85, "Al183–O286": 1.8, "Al254–O286": 1.87, "Al270–O286": 1.82}, "broken_bonds_angstrom": {"O159–Al221": 2.53, "O178–Al183": 3.26}, "largest_move_of_a_host_atom_angstrom": {"within 5 Å": 1.15, "beyond": 0.47}, "included_correction_for_periodic_images_eV": 0.4, "near_atoms_angstrom": {"O286": [0.0, 0.0, 0.0], "Al183": [-1.68, 0.48, 0.4], "Al270": [0.5, -0.69, 1.61], "Al254": [1.67, 0.09, -0.83], "O220": [1.82, -1.34, 0.46], "O282": [-1.22, 0.2, 2.18], "O212": [-1.09, 2.27, 0.38], "O276": [-2.14, -1.35, 0.5], "O192": [1.78, 1.9, -0.25], "O196": [0.87, 0.34, -2.47], "Al185": [-0.83, -0.51, -2.57], "O204": [-1.39, 1.19, -2.2], "Al222": [0.53, 2.8, 0.59], "O258": [-0.48, -2.2, -1.85], "O206": [1.77, 0.16, 2.68], "O236": [-0.26, -2.15, 2.43], "Al228": [-1.85, -2.59, -0.7], "O252": [-3.12, 1.29, -0.47], "Al207": [-0.96, 1.84, 3.06], "O199": [-0.91, -0.64, -4.34], "O178": [-2.64, 2.27, 2.95], "O238": [-1.03, 2.42, -4.46], "Al249": [-3.82, 0.98, 3.44], "O223": [-3.31, 1.12, -4.27], "Al221": [-1.81, 0.83, -5.32], "Al251": [-3.9, 3.55, 2.53], "Al197": [0.6, 3.34, -5.57], "O159": [0.2, 1.83, -6.48], "O154": [-1.93, -0.6, -6.47], "O155": [-2.82, 2.14, -6.43], "Si144": [0.2, 1.68, -8.1]}}, "change of HSE06's formation energy in a cell of twice the area, eV": -0.02, "higher_forms_without_the_electronic_search": {"r²SCAN": [{"eV_higher": 1.01, "net_spin_moment_mu_B": 0, "new_bonds_angstrom": {"Al188–O220": 1.8, "Al195–O286": 1.86, "Al214–O220": 1.81, "Al254–O286": 1.83, "Al270–O286": 1.86}, "broken_bonds_angstrom": {"Al188–O219": 3.01, "O220–Al254": 4.53, "O220–Al270": 2.78}}, {"eV_higher": 1.28, "net_spin_moment_mu_B": 0, "new_bonds_angstrom": {"O166–Al263": 2.27, "Al188–O220": 1.81, "Al195–O286": 1.77, "Al214–O220": 1.79, "Al254–O282": 2.1, "Al254–O286": 1.85, "Al270–O286": 1.81}, "broken_bonds_angstrom": {"Al188–O219": 3.07, "Al207–O282": 3.21, "O220–Al254": 4.45, "O220–Al270": 2.66, "O227–Al255": 2.49}}, {"eV_higher": 1.35, "net_spin_moment_mu_B": 0, "new_bonds_angstrom": {"Al195–O286": 1.86, "Al214–O220": 1.8, "Al254–O286": 1.75, "Al270–O286": 1.93}, "broken_bonds_angstrom": {"Al188–O219": 2.41, "O220–Al254": 4.13}}, {"eV_higher": 1.56, "net_spin_moment_mu_B": 0, "new_bonds_angstrom": {"O170–Al244": 2.19, "Al195–O286": 1.78, "Al214–O220": 1.77, "Al254–O282": 2.15, "Al254–O286": 1.79, "Al270–O286": 1.88}, "broken_bonds_angstrom": {"Al207–O282": 3.28, "Al214–O283": 2.88, "O220–Al254": 4.08, "O227–Al255": 2.48, "O239–Al255": 2.61}}, {"eV_higher": 1.67, "net_spin_moment_mu_B": 0, "new_bonds_angstrom": {"O170–Al244": 2.22, "Al186–O286": 2.0, "Al195–O286": 1.77, "Al214–O220": 1.83, "Al254–O282": 2.13, "Al254–O286": 1.8}, "broken_bonds_angstrom": {"Al207–O282": 3.38, "O220–Al254": 3.88, "O227–Al255": 2.6, "O239–Al255": 2.74}}, {"eV_higher": 2.08, "net_spin_moment_mu_B": 0, "new_bonds_angstrom": {"O192–Al281": 1.77, "Al222–O286": 1.89, "Al231–O286": 1.87, "Al234–O242": 2.12, "Al254–O286": 1.77}, "broken_bonds_angstrom": {"O192–Al254": 2.99, "O238–Al281": 2.83}}]}}], "to_add_to_HSE06's_formation_energies_eV": {"with O from amorphous Al₂O₃ that is in equilibrium with the element Al": 5.0}, "charges_tried_and_not_held": {"HSE06": {"−1": "a hole lay in the stack's own filled states, wholly or in part"}, "r²SCAN": {"−1": "a hole lay in the stack's own filled states, wholly or in part"}}, "agreement_of_the_functionals": {"formation_energies_of_one_sign": "0 of 1"}, "run_times": ["r²SCAN relaxation in our DFT code, 12 runs (285 to 286 atoms): 49 to 388 s each on 16 vCPUs (AMD EPYC, Intel Xeon, Intel Xeon 6975P-C, Intel Xeon Platinum 8488C).", "search of the defect's forms with the learned potential PET-MAD, 2 runs (286 atoms): 1,308 to 1,499 s each on 16 vCPUs (AMD EPYC).", "r²SCAN single point with a search for lower states in our DFT code, 2 runs (285 to 286 atoms): 80 to 128 s each on 16 vCPUs (AMD EPYC, Intel Xeon 6975P-C).", "r²SCAN rough single points on the proposed forms in our DFT code, 8 runs (286 atoms): 76 to 162 s each on 16 vCPUs (AMD EPYC, AMD EPYC 9755, Intel Xeon).", "relaxations with a learned potential, and not DFT, 2 runs (286 atoms): 7 to 23 s each on one shared H100.", "HSE06 relaxation in our DFT code, 3 runs (285 to 286 atoms): 221 to 1,703 s each on 16 vCPUs (AMD EPYC, Intel Xeon Platinum 8488C).", "HSE06 single point with a search for lower states in our DFT code (285 atoms): 33 s on one H200.", "HSE06 single point with a search for lower states in our DFT code (286 atoms): 869 s on 32 vCPUs (Intel Xeon).", "HISS single point with a search for lower states in our DFT code (286 atoms): 60 s on one H100.", "HISS single point with a search for lower states in our DFT code (285 atoms): 75 s on one H200.", "TASK single point with a search for lower states in our DFT code (286 atoms): 13 s on one H100.", "TASK single point with a search for lower states in our DFT code (285 atoms): 85 s on 16 vCPUs (AMD EPYC).", "r²SCAN relaxation in our DFT code (285 atoms): 18 s on one H100.", "HSE06 relaxation in our DFT code, 2 runs (570 to 571 atoms): 29 to 39 s each on one H100."]}